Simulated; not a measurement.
{"formula": "ScRhAl2", "space_group": "Pnma", "property": "relaxed structure and formation energy", "method": {"name": "r²SCAN", "program": "dft", "known_error": "On alloys and other crystals with few anions or none in our tests, it missed measured formation enthalpies by 0.05 eV per atom and volumes by 1.5% on average. Its competing phases and elements may have used any of our builds. Put on one zero, their energies agreed within 0.13 meV per atom in nine of ten, but about one magnetic run in fifty ended in another state."}, "notes": ["A learned potential took the relaxation's first steps, and DFT finished it. No distortion of lower symmetry was looked for, except any that an order of spins or orbitals brings, so the crystal may be unstable against one.", "The hull is built from a list of measured and predicted phases of these elements, in the same method. Most of those were relaxed by a learned potential and then loosely by DFT, which in a few left the potential's cell as it was.", "In our tests the cohesive energies of 22 transition metals missed by 0.4 eV per atom on average, and a compound carries its elements' errors in proportion.", "The states at the Fermi level are averaged over about 0.1 eV.", "A label such as Sc1 counts that element's sites, in the structure's order.", "The formation energy is relative to hcp Sc (ferromagnetic in r²SCAN, unlike the real metal; the moments lower that metal by about 40 meV per Sc atom), fcc Rh and fcc Al.", "Our list of phases has no other structure of this formula, so none was compared."], "values": {"formation_energy_eV_per_atom": -0.868, "energy_above_hull_meV_per_atom": 48, "cohesive_energy_eV_per_atom": 5.03, "band_gap_eV": 0.0, "states_at_fermi_level_per_eV_per_atom": 0.33, "unenhanced_sommerfeld_coefficient_mJ_per_K2_per_mol_of_atoms": 0.77, "density_g_per_cm3": 4.93, "volume_Å3_per_atom": 17.01, "magnetic_order": "none", "dimensions_of_bonding": 3, "is_polar": false, "nearest_neighbours_Å": {"Rh–Al": 2.46, "Sc–Rh": 2.65}, "neighbours": {"Sc1": "3 Rh (1 at 2.76, 1 at 2.79 and 1 at 3.12 Å) and 10 Al at 2.96 to 3.25 Å", "Sc2": "3 Rh (1 at 2.65, 1 at 2.90 and 1 at 2.97 Å) and 8 Al at 2.99 to 3.09 Å", "Rh1": "6 Al (2 at 2.46, 2 at 2.47 and 2 at 2.57 Å) and 3 Sc (1 at 2.79, 1 at 2.90 and 1 at 3.12 Å)", "Rh2": "6 Al (2 at 2.50, 2 at 2.57 and 2 at 2.58 Å) and 3 Sc (1 at 2.65, 1 at 2.76 and 1 at 2.97 Å)", "Al1": "3 Rh (2 at 2.57 and 1 at 2.58 Å), 4 Al at 2.73 to 3.09 Å and 5 Sc at 2.96 to 3.17 Å", "Al2": "3 Rh (1 at 2.46, 1 at 2.47 and 1 at 2.50 Å), 4 Al (1 at 2.80, 1 at 2.86 and 2 at 2.94 Å) and 5 Sc at 3.03 to 3.34 Å [distorted anticuboctahedron]"}, "shortest_distances_of_other_pairs_Å": {"Rh–Rh": 3.62, "Sc–Sc": 3.77}, "lowest_mixture_of_other_formulas": [{"formula": "Sc6Rh5Al7", "space_group": "P6_3/mcm", "share_of_atoms": 0.562, "formation_energy_eV_per_atom": -0.96, "structure_is_by_analogy": true}, {"formula": "Sc2Rh3Al9", "space_group": "C2/c", "share_of_atoms": 0.438, "formation_energy_eV_per_atom": -0.859, "structure_is_from": "Alexandria"}], "energy_above_that_mixture_meV_per_atom": 48}, "structure": {"cell": {"a": 14.52, "b": 7.055, "c": 5.313}, "sites": [["Sc", "4c", 0.0992, 0.25, 0.228], ["Sc", "4c", 0.3634, 0.25, 0.955], ["Rh", "4c", 0.1885, 0.25, 0.6933], ["Rh", "4c", 0.4263, 0.25, 0.4866], ["Al", "8d", 0.0396, 0.0563, 0.741], ["Al", "8d", 0.2133, 0.5473, 0.9263]], "relaxed_in": "r²SCAN", "before_relaxation": {"source": "a calculated one from the Alexandria database", "space_group": "Pnma", "cell": {"a": 14.609, "b": 7.107, "c": 5.312}, "sites": [["Sc", "4c", 0.1002, 0.25, 0.2266], ["Sc", "4c", 0.3625, 0.25, 0.9568], ["Rh", "4c", 0.1872, 0.25, 0.6974], ["Rh", "4c", 0.4272, 0.25, 0.4852], ["Al", "8d", 0.0387, 0.0554, 0.7382], ["Al", "8d", 0.2135, 0.5476, 0.9302]]}}, "notes_on_the_results": {"notes": ["No lower state came from starting with parallel or opposed spins."]}, "run_times": {"relaxation_and_ground_state": ["The learned potential PET-MAD, first guess at the structure, which DFT may not use (32 atoms): 12 s on 4 vCPUs (AMD EPYC).", "r²SCAN single point, 13 runs: from 13 s (32 atoms, 64 k-points, light settings) to 1.8 min (64 atoms, 32 k-points, spin-polarised, light settings) on 16 vCPUs (Intel Xeon), summing to 10 min.", "r²SCAN relaxation (32 atoms, 72 k-points, 7 steps): 49 s on 16 vCPUs (Intel Xeon).", "r²SCAN single point with band energies (32 atoms, 80 k-points, bands at 110 k-points): 68 s on 16 vCPUs (Intel Xeon).", "Together these used 3.3 vCPU-hours."]}}